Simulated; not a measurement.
{"material": "amorphous SiO₂/largely crystalline HfO₂ with an oxide layer of 75% Lu and 25% P", "family": "dipole layers between amorphous silica and largely crystalline hafnia", "design": {"dopant": "Lu", "codopant": "P", "share": 25}, "added_cations_1e14_per_cm2": {"Lu": 5.44, "P": 1.81}, "method": "Learned potentials made this structure. NEP89 quenched the two films, and PET-MAD relaxed them, and then, with every mass set to 25 u, melted the middle of the stack at 5000 K, held it at 3200 K for 4.5 ps, cooled it to 1400 K in 9 ps and then to 100 K, and relaxed it. r²SCAN at 500 eV (PAW, Γ point, dipole correction) then relaxed it for up to 12 steps, towards 0.12 eV/Å. Atoms tagged 0 stayed where the potentials put them, and those tagged 2 moved as one body. The undoped stacks' and crystalline oxides' values were calculated beforehand in the DFT code, with the same PAW files. A threshold shift is the vacuum step of a blank, which is the same stack with a layer of HfO₂, less this stack's. In trials with P alone, no chain of bonds joined the silica to the hafnia in 3 of 16 cells. The shift of such a cell is that of two separate faces with the oxide between them, and not of a bonded gate stack.", "check_against_measurements": "This method missed its check: for six elements, differences between mean shifts were 0.32 V off, where 0.25 was allowed and predicting no change gives 0.44. That supports a large change's direction, and not its size. The other quantities are unchecked. No measured shift was compared for Lu. No measured shift was compared for P.", "limits": "There is no silicon channel, gate metal or fixed charge, and the layer was put at the interface by hand. The potentials have no explicit long-range electrostatics. PET-MAD's energies favour large dipoles more than r²SCAN's do, so it probably exaggerates differences between layers. The slab's free faces can set its gap. The melt's height is fixed by an assumed volume for each oxide, which the added thickness mostly repeats.", "note": "This is one small glass. Its step scatters from glass to glass by 0.6 to 1.2 V, depending on the layer, so only the mean of many is a prediction. A state's shares are as the DFT code divides it among the atoms, and another division would give other shares.", "zero_of_the_shifts": "The blank only adds HfO₂ to HfO₂, which should shift nothing, yet its vacuum step lies 0.26 ± 0.05 V from that of the stack with no layer, for an unknown cause. So the zero of these shifts is unsure by about that much, and those from the blank were mostly more negative than the measured ones.", "threshold_shift_of_all_cells_V": {"mean": -0.301, "standard_error": 0.088, "cells": 125, "mean_from_the_stack_with_no_layer": -0.046}, "r2SCAN": {"vacuum_step_hafnia_less_silica_eV": -2.591, "slab_gap_eV": 3.072, "highest_filled_state_shares": {"Si": 0.04, "O": 0.93, "Hf": 0.0, "P": 0.0, "Lu": 0.03}, "lowest_empty_state_shares": {"Si": 0.0, "O": 0.39, "Hf": 0.6, "P": 0.0, "Lu": 0.0}, "threshold_shift_V": 1.196, "largest_force_left_eV_per_angstrom": 0.082, "dopants": {"Lu": {"effective_coordination_number": 4.99, "oxygen_bond_angstrom": 2.191, "share_of_its_oxygens_on_Si": 0.42, "share_of_its_oxygens_on_Hf": 0.58}, "P": {"effective_coordination_number": 3.92, "oxygen_bond_angstrom": 1.54, "share_of_its_oxygens_on_Si": 0.0, "share_of_its_oxygens_on_Hf": 0.62}}, "Si_O_Si_bridges": 43, "oxygens_on_one_Si": 10, "O_O_bonds": 0}, "structure_from_the_learned_potentials": {"cell_angstrom": [10.5, 10.5, 29.0], "elements": "Si O O Si O O O O O O O O O O Si O O O O Si O Si O Si O O O Si O O Si O Si Si O O O O O Si O O Si Si Si Si Si O O O O O O Si Si O O O Si Si Si Si O O O O O O Si Si O O O O Hf O O Hf Hf O O Hf O O O O O Hf Hf O O Hf Hf O O Hf O O O O O Hf O O O Hf Hf Hf O O Hf O O O Hf O O O O O O O O Hf O Hf Hf Hf Hf O O O O O O O O Hf Hf Hf Hf O O O O P O O O P O O Lu O Lu O O Lu Lu O O Lu Lu O O O", "tags": "1001111100110100100000001010110110011001000101000001100100111100111110012212212222211111122211212111212122211212122211221122112121112212122211111111111111111111111111", "positions_angstrom": [[5.135, 5.24, 9.743], [6.033, 1.217, 6.201], [3.886, 8.082, 8.517], [6.196, 2.816, 11.354], [1.01, 2.11, 11.3], [8.31, 6.408, 10.998], [10.199, 0.4, 9.716], [5.756, 6.349, 10.684], [4.447, 2.524, 7.927], [1.002, 2.716, 5.164], [6.453, 1.419, 10.602], [9.113, 1.822, 11.627], [8.086, 0.843, 7.886], [1.693, 7.813, 9.754], [3.244, 1.565, 8.457], [6.092, 9.52, 7.733], [3.064, 3.494, 12.175], [9.304, 9.105, 7.936], [6.905, 5.936, 5.929], [1.547, 9.244, 5.768], [5.449, 5.414, 8.18], [9.769, 4.477, 8.396], [0.288, 3.91, 7.296], [2.596, 6.413, 5.891], [6.588, 10.04, 12.399], [10.462, 9.365, 5.488], [7.531, 3.762, 11.622], [6.982, 0.121, 6.903], [5.59, 2.647, 12.817], [5.474, 3.726, 10.251], [2.14, 1.703, 5.779], [9.936, 4.521, 11.744], [3.256, 5.022, 11.715], [4.805, 9.402, 8.704], [7.857, 9.764, 5.835], [9.117, 3.376, 9.429], [1.902, 5.832, 11.871], [8.753, 5.523, 7.706], [1.642, 5.239, 5.293], [2.607, 2.088, 11.487], [5.622, 3.816, 6.028], [9.032, 7.354, 5.872], [8.516, 5.862, 6.142], [5.958, 9.283, 13.64], [4.952, 2.414, 6.377], [10.427, 0.897, 11.28], [9.152, 8.893, 6.3], [4.192, 6.049, 5.871], [2.104, 0.169, 5.227], [2.278, 7.878, 5.186], [9.487, 4.816, 5.281], [3.087, 2.003, 9.959], [6.54, 7.75, 13.771], [5.515, 5.344, 6.544], [2.284, 7.912, 8.268], [5.291, 9.554, 10.228], [2.138, 6.531, 7.446], [2.01, 1.713, 7.415], [8.908, 10.33, 8.926], [1.623, 7.351, 11.309], [9.824, 5.98, 10.927], [9.028, 3.353, 11.087], [3.814, 0.082, 8.295], [1.738, 9.137, 7.371], [10.463, 5.541, 9.471], [0.366, 10.285, 12.325], [3.543, 5.244, 10.136], [3.173, 0.915, 12.376], [6.572, 10.332, 10.824], [0.465, 4.179, 5.706], [3.65, 2.209, 5.429], [7.909, 9.82, 10.096], [7.146, 10.084, 23.77], [1.898, 3.073, 23.787], [7.002, 8.484, 19.736], [1.898, 10.078, 23.775], [4.341, 6.57, 23.836], [1.596, 8.138, 19.695], [5.77, 3.073, 22.296], [9.585, 3.077, 23.833], [7.145, 3.081, 23.763], [0.525, 10.079, 22.303], [9.587, 6.58, 23.827], [1.873, 3.49, 17.118], [0.262, 8.199, 18.195], [6.593, 1.472, 18.141], [8.814, 6.813, 15.924], [4.981, 2.818, 18.164], [6.805, 4.95, 19.631], [1.898, 6.58, 23.786], [4.341, 3.068, 23.831], [0.527, 3.08, 22.312], [9.916, 4.899, 19.66], [6.828, 4.904, 14.573], [9.91, 4.828, 22.018], [4.486, 6.717, 17.888], [1.934, 8.326, 21.823], [0.935, 10.106, 20.063], [1.231, 0.757, 17.658], [1.988, 7.705, 14.796], [7.182, 8.328, 21.818], [8.13, 4.89, 16.06], [9.908, 8.329, 22.012], [0.708, 6.433, 20.205], [1.937, 4.831, 21.83], [8.44, 8.328, 23.4], [3.19, 1.321, 23.408], [7.709, 1.548, 19.761], [0.711, 3.082, 20.047], [7.184, 4.836, 21.814], [1.786, 1.467, 19.696], [4.341, 10.071, 23.834], [8.43, 6.209, 19.67], [9.587, 10.078, 23.826], [8.437, 1.328, 23.397], [7.181, 1.329, 21.812], [8.656, 2.888, 15.945], [5.839, 6.678, 20.164], [9.909, 1.332, 22.013], [4.654, 1.322, 22.012], [9.4, 1.526, 18.343], [5.366, 2.558, 16.169], [4.659, 4.824, 22.021], [3.19, 8.32, 23.409], [5.992, 3.014, 20.066], [3.721, 7.204, 14.166], [8.437, 4.828, 23.4], [9.771, 9.982, 18.064], [5.771, 10.074, 22.301], [8.45, 3.465, 19.899], [5.98, 10.032, 20.208], [9.842, 4.597, 17.708], [1.934, 1.333, 21.824], [4.657, 8.322, 22.018], [0.723, 5.076, 15.572], [7.147, 6.58, 23.78], [2.568, 0.164, 15.435], [0.528, 6.579, 22.309], [5.776, 6.574, 22.306], [3.193, 4.822, 23.414], [10.353, 2.763, 17.044], [8.526, 9.917, 19.643], [4.358, 9.077, 13.777], [4.763, 7.06, 15.92], [0.454, 1.553, 15.489], [1.252, 0.375, 16.082], [4.321, 5.588, 12.914], [0.036, 7.295, 11.595], [6.456, 10.038, 14.999], [2.054, 4.789, 16.291], [2.314, 6.033, 17.213], [0.345, 9.623, 16.076], [0.491, 7.243, 16.185], [6.221, 7.896, 17.944], [6.879, 6.024, 12.345], [3.305, 7.966, 18.847], [4.687, 4.802, 18.508], [7.158, 1.221, 16.123], [2.198, 9.913, 13.31], [3.528, 1.807, 18.991], [2.652, 8.162, 12.225], [7.07, 8.142, 15.993], [4.985, 3.767, 14.405], [8.232, 9.81, 16.879], [7.016, 4.804, 17.618], [3.23, 4.694, 15.322]]}, "structure_after_r2SCAN": {"cell_angstrom": [10.5, 10.5, 29.0], "elements": "Si O O Si O O O O O O O O O O Si O O O O Si O Si O Si O O O Si O O Si O Si Si O O O O O Si O O Si Si Si Si Si O O O O O O Si Si O O O Si Si Si Si O O O O O O Si Si O O O O Hf O O Hf Hf O O Hf O O O O O Hf Hf O O Hf Hf O O Hf O O O O O Hf O O O Hf Hf Hf O O Hf O O O Hf O O O O O O O O Hf O Hf Hf Hf Hf O O O O O O O O Hf Hf Hf Hf O O O O P O O O P O O Lu O Lu O O Lu Lu O O Lu Lu O O O", "tags": "1001111100110100100000001010110110011001000101000001100100111100111110012212212222211111122211212111212122211212122211221122112121112212122211111111111111111111111111", "positions_angstrom": [[5.008, 5.363, 9.703], [6.033, 1.217, 6.201], [3.886, 8.082, 8.517], [6.102, 2.86, 11.304], [0.934, 2.138, 11.235], [8.19, 6.34, 10.926], [10.184, 0.412, 9.689], [5.592, 6.536, 10.582], [4.447, 2.524, 7.927], [1.002, 2.716, 5.164], [6.362, 1.51, 10.462], [9.027, 1.83, 11.596], [8.086, 0.843, 7.886], [1.577, 7.807, 9.694], [3.244, 1.565, 8.457], [6.092, 9.52, 7.733], [2.941, 3.577, 12.108], [9.304, 9.105, 7.936], [6.905, 5.936, 5.929], [1.547, 9.244, 5.768], [5.449, 5.414, 8.18], [9.769, 4.477, 8.396], [0.288, 3.91, 7.296], [2.596, 6.413, 5.891], [6.453, 10.219, 12.366], [10.462, 9.365, 5.488], [7.445, 3.77, 11.575], [6.982, 0.121, 6.903], [5.502, 2.598, 12.755], [5.303, 3.889, 10.366], [2.14, 1.703, 5.779], [9.86, 4.513, 11.739], [3.191, 5.081, 11.607], [4.805, 9.402, 8.704], [7.857, 9.764, 5.835], [9.076, 3.383, 9.41], [1.96, 6.02, 12.032], [8.753, 5.523, 7.706], [1.642, 5.239, 5.293], [2.518, 2.126, 11.469], [5.622, 3.816, 6.028], [9.032, 7.354, 5.872], [8.516, 5.862, 6.142], [5.745, 9.325, 13.48], [4.952, 2.414, 6.377], [10.347, 0.928, 11.241], [9.152, 8.893, 6.3], [4.192, 6.049, 5.871], [2.104, 0.169, 5.227], [2.278, 7.878, 5.186], [9.487, 4.816, 5.281], [3.086, 1.964, 9.981], [6.471, 7.86, 13.588], [5.515, 5.344, 6.544], [2.284, 7.912, 8.268], [5.27, 9.581, 10.227], [2.138, 6.531, 7.446], [2.01, 1.713, 7.415], [8.893, 10.331, 8.915], [1.477, 7.429, 11.245], [9.71, 5.947, 10.895], [8.944, 3.357, 11.06], [3.814, 0.082, 8.295], [1.738, 9.137, 7.371], [10.455, 5.522, 9.491], [0.239, 10.324, 12.309], [3.382, 5.344, 10.028], [3.043, 1.066, 12.512], [6.523, 10.432, 10.775], [0.465, 4.179, 5.706], [3.65, 2.209, 5.429], [7.881, 9.884, 10.113], [6.676, 10.083, 23.542], [1.428, 3.072, 23.56], [6.499, 8.497, 19.499], [1.428, 10.077, 23.548], [3.872, 6.569, 23.609], [1.139, 8.139, 19.463], [5.301, 3.072, 22.068], [9.116, 3.076, 23.606], [6.676, 3.08, 23.536], [0.056, 10.078, 22.076], [9.117, 6.579, 23.6], [1.476, 3.583, 16.647], [-0.182, 8.219, 17.971], [6.112, 1.467, 17.94], [8.385, 6.798, 15.836], [4.581, 2.885, 17.892], [6.359, 4.975, 19.398], [1.428, 6.579, 23.558], [3.872, 3.067, 23.604], [0.058, 3.079, 22.085], [9.477, 4.889, 19.418], [6.493, 4.93, 14.42], [9.441, 4.827, 21.79], [3.95, 6.752, 17.526], [1.464, 8.325, 21.596], [0.476, 10.114, 19.833], [0.737, 0.888, 17.482], [1.631, 7.863, 14.581], [6.712, 8.327, 21.591], [7.773, 4.856, 15.895], [9.439, 8.328, 21.784], [0.24, 6.44, 19.986], [1.467, 4.83, 21.603], [7.97, 8.328, 23.173], [2.72, 1.32, 23.181], [7.256, 1.592, 19.529], [0.268, 3.062, 19.807], [6.714, 4.835, 21.587], [1.385, 1.486, 19.485], [3.871, 10.07, 23.606], [7.993, 6.19, 19.376], [9.117, 10.078, 23.599], [7.967, 1.327, 23.17], [6.711, 1.328, 21.584], [8.328, 2.872, 15.673], [5.428, 6.684, 20.003], [9.44, 1.33, 21.786], [4.184, 1.32, 21.785], [8.877, 1.547, 18.056], [4.968, 2.586, 15.929], [4.19, 4.824, 21.794], [2.72, 8.319, 23.182], [5.536, 3.045, 19.844], [3.275, 7.173, 13.841], [7.968, 4.827, 23.173], [9.308, 10.006, 17.94], [5.302, 10.073, 22.074], [8.026, 3.47, 19.719], [5.426, 9.986, 19.986], [9.489, 4.558, 17.474], [1.464, 1.332, 21.596], [4.188, 8.321, 21.791], [0.25, 5.247, 15.211], [6.678, 6.578, 23.552], [2.249, 0.116, 15.494], [0.058, 6.578, 22.082], [5.307, 6.574, 22.079], [2.723, 4.82, 23.186], [9.981, 2.741, 16.782], [8.037, 9.971, 19.501], [4.168, 9.001, 13.582], [4.379, 7.072, 15.605], [0.19, 1.579, 15.212], [0.865, 0.412, 15.934], [4.319, 5.598, 12.735], [-0.081, 7.254, 11.566], [6.085, 10.055, 14.898], [1.591, 4.91, 15.873], [1.864, 6.104, 16.867], [-0.101, 9.713, 15.91], [0.047, 7.377, 15.914], [5.725, 7.814, 17.746], [6.679, 6.089, 12.262], [2.828, 7.983, 18.602], [4.283, 4.89, 18.207], [6.77, 1.247, 15.941], [2.04, 9.991, 13.323], [3.071, 1.934, 18.725], [2.464, 8.356, 12.072], [6.655, 8.106, 15.824], [4.635, 3.794, 14.156], [7.776, 9.728, 16.798], [6.634, 4.528, 17.431], [2.761, 4.906, 14.876]]}, "run_times": ["melt and quench of 2 cells with the learned potential PET-MAD, 64 runs (166 atoms): 4,031 to 7,036 s each on 4 vCPUs (AMD EPYC).", "r²SCAN relaxation, 126 runs (166 atoms): 109 to 1,159 s each on 16 vCPUs (AMD EPYC, Intel Xeon).", "HSE06 single point, 4 runs (166 atoms): 487 to 1,197 s each on 16 vCPUs (AMD EPYC, Intel Xeon)."]}